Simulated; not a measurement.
{"formula": "Na3TbEr2O6", "space_group": "C2/m", "property": "electric field gradients and quadrupole couplings", "method": {"name": "r²SCAN", "program": "our DFT code", "known_error": "In our tests on 74 crystals, 83 quadrupole couplings of various elements lay typically 10% from the measured ones, and within 25% four times in five, though small ones can be far off."}, "notes": ["The gradients are for atoms at rest. Vzz is the tensor's principal value of largest size. A coupling is the size of eQVzz/h, for the isotope's tabulated quadrupole moment Q (Stone, IAEA, INDC(NDS)-0833, 2021). A site's number counts its element's sites in the structure's order.", "Any hyperfine field from the 4f moments of Tb and Er is left out.", "The remaining notes are on the crystal's structure and ground state.", "Tb and Er are calculated as trivalent, with their 4f electrons held in the core, so those moments and levels are left out. Their PAW files are pslibrary's, regenerated with an added f projector that was set by agreement with VASP.", "Tb's filled 4f level can really lie above the anions' bands, and narrow the gap greatly.", "The gap in r²SCAN is usually too narrow, unless a real 4f level lies inside it."], "values": {"sites": {"Na1": {"Vzz_1e21_V_per_m2": -0.34, "asymmetry": 0.11, "Vzz_axis": "at 25° to its shortest bond (to O)", "isotope": "23Na", "quadrupole_coupling_size_MHz": 0.859, "highest_NQR_line_MHz": 0.43}, "Na2": {"Vzz_1e21_V_per_m2": -0.27, "asymmetry": 0.18, "Vzz_axis": "at 44° to its shortest bond (to O)", "isotope": "23Na", "quadrupole_coupling_size_MHz": 0.682, "highest_NQR_line_MHz": 0.343}, "Tb": {"Vzz_1e21_V_per_m2": null}, "Er": {"Vzz_1e21_V_per_m2": null}, "O1": {"Vzz_1e21_V_per_m2": 0.44, "asymmetry": 0.44, "isotope": "17O", "quadrupole_coupling_size_MHz": 0.272, "highest_NQR_line_MHz": 0.079}, "O2": {"Vzz_1e21_V_per_m2": 0.39, "asymmetry": 0.57, "isotope": "17O", "quadrupole_coupling_size_MHz": 0.239, "highest_NQR_line_MHz": 0.068}}}, "structure": {"cell": {"a": 5.853, "b": 10.139, "c": 5.826, "beta": 109.56}, "sites": [["Na", "2a", 0, 0, 0], ["Na", "4g", 0, 0.3317, 0], ["Tb", "2d", 0, 0.5, 0.5], ["Er", "4h", 0, 0.1666, 0.5], ["O", "4i", 0.2328, 0, 0.7125], ["O", "8j", 0.2396, 0.331, 0.7119]], "relaxed_in": "r²SCAN", "starting_structure": "a calculated one from the Alexandria database"}, "ground_state": {"method": "r²SCAN", "program": "our DFT code", "energy_above_hull_meV_per_atom": 10, "magnetic_order_without_4f_moments": "none"}, "notes_on_the_results": {"notes": ["In 10²¹ V/m², Vzz comes out as +15.9 (asymmetry 0.03) at Tb and +14.1 (asymmetry 0.01) at Er. That isn't given as a value, since the 4f electrons are frozen as a round shell, which leaves out their own gradient."]}, "run_times": {"this_property": ["Our DFT code, r²SCAN single point with electric field gradients (12 atoms, 294 k-points): 8 s on 4 vCPUs (AMD EPYC)."]}}